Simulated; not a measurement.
{"formula": "Bi2MgO6", "space_group": "P4_2/mnm", "property": "point defect", "of": {"defect": "F on O's site", "site": ["O", "8j", 0.3075, 0.3075, 0.3344]}, "method": {"name": "HSE06 supercell at one k-point, with the atoms held where r²SCAN left them after a search in PBEsol, and corrected for its size", "program": "VASP 6.6.1, with our DFT code for the band gap and the permittivities, and pydefect 0.10.1 for the correction", "known_error": "Twenty donors' levels were 0.13 eV from measured ones on average, but the eight deeper than 0.1 eV were 0.3 off and the worst 1.2."}, "notes": ["Only the nearest neighbours are listed, so longer bonds may be left out.", "The remaining notes are on the crystal's structure and ground state.", "The ground state's two gaps alone don't show whether spin–orbit coupling has inverted the bands."], "caution": "Some of these results are doubtful; see the notes after them.", "structure": {"cell": {"a": 4.843, "c": 9.762}, "sites": [["Bi", "4e", 0, 0, 0.333], ["Mg", "2a", 0, 0, 0], ["O", "4f", 0.3035, 0.3035, 0], ["O", "8j", 0.3075, 0.3075, 0.3344]], "relaxed_in": "r²SCAN", "starting_structure": "a calculated one from the Materials Project"}, "values": {"host_band_gap_eV": 1.04, "stable_charges": [1, 0], "further_charges_may_be_stable": true, "transition_levels": [{"charges": "+1/0", "above_valence_band_eV": null, "below_conduction_band_eV": null}]}, "ground_state": {"method": "r²SCAN", "program": "our DFT code", "energy_above_hull_meV_per_atom": 14, "magnetic_order": "none"}, "notes_on_the_results": {"notes": ["Charges from +1 to −1 were calculated, in a supercell of 72 atoms whose images lie 9.7 Å apart. There, at one mean-value k-point, away from Γ, VASP relaxed nine defect structures with PBEsol, and then, with r²SCAN, the best at each charge that the defect held. A relaxation stops, often at its first step in the second functional, once it is predicted to gain under 4 meV more in the first or 8 meV in the second, and that gain is counted. One that runs out of steps may have up to 50 meV left. The size correction (after Kumagai and Oba) uses a static permittivity of 12.0 to 16.0 by axis, from our DFT code's perturbation theory with r²SCAN. That functional gives this crystal a direct gap of only 0.10 eV, so the permittivity is a rough one, from a coarse k-mesh that avoids the points of high symmetry. Of two sites it is on the one that is lowest at a charge of +1, by 0.02 eV in PBEsol. Its other charges were started only there, and on another site its levels may differ.", "VASP then ran HSE06 on two of the defect's structures and on the perfect cell, with the atoms held. Those are the states that were stable in r²SCAN or might become so, and the hybrid hasn't tested any other charge. The valence-band top is the perfect cell's highest level, moved by r²SCAN's step from its k-point to the true top, and the gap of 1.0 eV is HSE06's by our DFT code. These values leave out spin–orbit coupling, which widens the ground state's gap by 0.04 eV.", "As the Fermi level rises through the gap, the defect's charge goes from +1 to 0. (+1/0) isn't settled: at a charge of 0, not every starting structure settled in the search for a distortion that traps its electron. It isn't known whether the defect can turn negative.", "Counting from the valence-band top, the study from r²SCAN's energies, in the same gap, has (+1/0) not settled.", "At a charge of +1, it has 1 Mg at 2.09 Å and 2 Bi at 2.27 Å, where O had 1 Mg at 2.09 Å and 2 Bi at 2.10 Å.", "In HSE06 some of the charge is in a band at a charge of 0, so that state is left out.", "At a charge of −1 the extra electrons spread widely from each of the search's usual starting structures that settled in PBEsol, whose conduction band lies too low. So four distorted starting structures were relaxed again at a k-point where that band lies 0.83 eV higher. None gave a settled structure with those electrons localised in the gap. A DX centre isn't ruled out.", "These further numbers aren't settled. A state at a charge of 0 isn't counted, since some of the charge is in a band. If it is counted, then by HSE06's own states, at +1 and 0, (+1/0) lies 0.58 eV inside the conduction band. The energy of so spread an electron depends on the cell. At its one k-point, the perfect crystal's lowest empty level lies 0.84 eV above the conduction-band bottom, and the electron gains up to 0.14 eV by exchange with itself.", "In r²SCAN the crystal's bands meet or nearly do, so its step to the valence-band top is rough.", "The remaining notes are on the crystal's structure and ground state.", "In r²SCAN, a gap as narrow as this crystal's is often half the real one, or less."]}, "run_times": {"this_property": ["Our DFT code, HSE06 single point (18 atoms, 64 k-points): 32 s on 16 vCPUs (AMD EPYC).", "Our DFT code, r²SCAN single point with band energies (18 atoms, 72 k-points, bands at 4 k-points): 19 s on 4 vCPUs (Intel Xeon).", "Our DFT code, r²SCAN DFPT permittivity and Born charges with their ground state (18 atoms, 75 k-points): 2.5 min on 16 vCPUs (AMD EPYC).", "Our DFT code, r²SCAN DFPT Γ-point phonons with their ground state (18 atoms, 75 k-points): 15 min on 16 vCPUs (AMD EPYC).", "pydefect, finite-size charge corrections, 9 runs: 2 to 3 s each on 4 vCPUs, summing to 23 s.", "Its runs, timed or not, include those on the perfect crystal, and the semilocal search for the defect's structures."]}}